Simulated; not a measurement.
{"formula": "Mg2TaNb2O8", "space_group": "P-1", "property": "Bader charges", "method": {"name": "r²SCAN, with Bader's analysis of the density", "program": "our DFT code", "known_error": "In our tests on over 100 crystals, our DFT code's and VASP's mean charges of an element differed by 0.01 e in the median, and by about 0.3 e at most, in perchlorates, where our DFT code's match a calculation with all the electrons."}, "notes": ["Sites are numbered by element in the order of the structure's list, and are given only where an element's atoms differ by 0.05 e or more.", "A Bader charge is not an oxidation state: in a salt it's usually smaller, and in an alloy it also counts how the atoms share the space.", "Our own script averages the atoms' charges, and gives any maximum of the density on a bond between two like atoms of a non-metal or metalloid to those atoms.", "The values leave out spin–orbit coupling."], "caution": "The crystal's structure or ground state is in some doubt; see the notes after the results.", "values": {"mean_charges_e": {"Mg": 1.75, "Ta": 2.88, "Nb": 2.29, "O": -1.37}, "charges_of_unlike_sites_e": {"Nb1": 2.35, "Nb2": 2.23, "O1": -1.3, "O2": -1.44, "O3": -1.29, "O4": -1.52, "O5": -1.44, "O6": -1.25, "O7": -1.3, "O8": -1.42}, "mean_basin_volumes_Å3": {"Mg": 4.7, "Ta": 9.7, "Nb": 10.8, "O": 13.2}}, "structure": {"cell": {"a": 5.169, "b": 5.91, "c": 9.872, "alpha": 103.9, "beta": 93.61, "gamma": 91.63}, "sites": [["Mg", "2i", 0.2332, 0.0833, 0.4485], ["Mg", "2i", 0.2531, 0.6398, 0.5388], ["Ta", "2i", 0.2449, 0.8447, 0.0087], ["Nb", "2i", 0.2833, 0.253, 0.7531], ["Nb", "2i", 0.2821, 0.4931, 0.2322], ["O", "2i", 0.0609, 0.7017, 0.1358], ["O", "2i", 0.067, 0.4185, 0.632], ["O", "2i", 0.0958, 0.173, 0.1027], ["O", "2i", 0.1348, 0.9557, 0.617], ["O", "2i", 0.3779, 0.3447, 0.3807], ["O", "2i", 0.3918, 0.5875, 0.8864], ["O", "2i", 0.4106, 0.0489, 0.8854], ["O", "2i", 0.4287, 0.7971, 0.3814]], "relaxed_in": "r²SCAN", "starting_structure": "a calculated one from the Alexandria database"}, "ground_state": {"method": "r²SCAN", "program": "our DFT code", "energy_above_hull_meV_per_atom": 109, "magnetic_order": "none"}, "notes_on_the_results": {"notes": ["The remaining notes are on the crystal's structure and ground state.", "In r²SCAN, a gap as narrow as this crystal's is often half the real one, or less."]}, "run_times": {"this_property": ["Our DFT code, r²SCAN single point with Bader charges (26 atoms, 144 k-points): 21 s on 16 vCPUs (AMD EPYC)."]}}